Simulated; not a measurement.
{"formula": "Li4SnP6O18", "space_group": "P1", "property": "electric field gradients and quadrupole couplings", "method": {"name": "r²SCAN", "program": "dft", "known_error": "In our tests on 74 crystals, 83 quadrupole couplings of various elements lay typically 10% from the measured ones, and within 25% four times in five, though small ones can be far off."}, "notes": ["The gradients are for atoms at rest. Vzz is the tensor's principal value of largest size. A coupling is the size of eQVzz/h, for the isotope's tabulated quadrupole moment Q (Stone, IAEA, INDC(NDS)-0833, 2021). A site's number counts its element's sites in the structure's order.", "Spin–orbit coupling is left out, which can move the gradients at and beside Sn. In our tests it moved some heavy elements' by next to nothing, and Bi's in Bi₂Se₃ by over half.", "The remaining notes are on the crystal's structure and ground state.", "The gap in r²SCAN is typically 20 to 30% too narrow, by our tests."], "caution": "Some of these results are doubtful; see the notes after them.", "structure": {"cell": {"a": 7.274, "b": 7.395, "c": 7.465, "alpha": 112.85, "beta": 106.28, "gamma": 98.64}, "sites": [["Li", "1a", 0, 0, 0], ["Li", "1a", 0.009, 0.3432, 0.3088], ["Li", "1a", 0.3902, 0.1253, 0.4263], ["Li", "1a", 0.712, 0.2567, 0.8611], ["Sn", "1a", 0.8043, 0.8052, 0.4584], ["P", "1a", 0.0862, 0.3006, 0.7434], ["P", "1a", 0.0884, 0.6388, 0.0997], ["P", "1a", 0.354, 0.4008, 0.1535], ["P", "1a", 0.342, 0.8614, 0.6794], ["P", "1a", 0.6118, 0.9839, 0.0948], ["P", "1a", 0.6128, 0.6287, 0.7547], ["O", "1a", 0.0668, 0.5268, 0.8568], ["O", "1a", 0.1005, 0.2646, 0.5397], ["O", "1a", 0.1114, 0.8595, 0.1622], ["O", "1a", 0.1191, 0.7919, 0.5837], ["O", "1a", 0.2158, 0.2609, 0.1917], ["O", "1a", 0.298, 0.3188, 0.9044], ["O", "1a", 0.302, 0.6165, 0.2129], ["O", "1a", 0.401, 0.9573, 0.928], ["O", "1a", 0.4078, 0.6534, 0.6281], ["O", "1a", 0.4621, 1.0031, 0.63], ["O", "1a", 0.5727, 0.4474, 0.2577], ["O", "1a", 0.587, 0.0323, 0.2957], ["O", "1a", 0.5907, 0.4102, 0.6983], ["O", "1a", 0.6258, 0.7496, 0.992], ["O", "1a", 0.7793, 0.1152, 0.0798], ["O", "1a", 0.7831, 0.7526, 0.732], ["O", "1a", 0.927, 0.1485, 0.7499], ["O", "1a", 0.9293, 0.5118, 0.1281]], "relaxed_in": "r²SCAN", "starting_structure": "a calculated one from the Materials Project"}, "values": {"sites": {"Li1": {"Vzz_1e21_V_per_m2": 0.17, "asymmetry": 0.25, "Vzz_axis": "at 73° to its shortest bond (to O)", "isotope": "7Li", "quadrupole_coupling_size_MHz": 0.165, "highest_NQR_line_MHz": 0.083}, "Li2": {"Vzz_1e21_V_per_m2": -0.147, "asymmetry": 0.92, "Vzz_axis": "at 60° to its shortest bond (to O)", "isotope": "7Li", "quadrupole_coupling_size_MHz": 0.142, "highest_NQR_line_MHz": 0.081}, "Li3": {"Vzz_1e21_V_per_m2": -0.034, "asymmetry": 0.93, "Vzz_axis": "at 40° to its shortest bond (to O)", "isotope": "7Li", "quadrupole_coupling_size_MHz": 0.033, "highest_NQR_line_MHz": 0.019}, "Li4": {"Vzz_1e21_V_per_m2": 0.125, "asymmetry": 0.6, "Vzz_axis": "at 78° to its shortest bond (to O)", "isotope": "7Li", "quadrupole_coupling_size_MHz": 0.12, "highest_NQR_line_MHz": 0.064}, "Sn": {"Vzz_1e21_V_per_m2": -9.81, "asymmetry": 0.67}, "P1": {"Vzz_1e21_V_per_m2": -7.26, "asymmetry": 0.76}, "P2": {"Vzz_1e21_V_per_m2": -8.33, "asymmetry": 0.7}, "P3": {"Vzz_1e21_V_per_m2": -7.76, "asymmetry": 0.72}, "P4": {"Vzz_1e21_V_per_m2": -7.27, "asymmetry": 0.74}, "P5": {"Vzz_1e21_V_per_m2": -8.49, "asymmetry": 0.68}, "P6": {"Vzz_1e21_V_per_m2": -7.47, "asymmetry": 0.73}, "O1": {"Vzz_1e21_V_per_m2": 12.5, "asymmetry": 0.58, "isotope": "17O", "quadrupole_coupling_size_MHz": 7.76, "highest_NQR_line_MHz": 2.2}, "O2": {"Vzz_1e21_V_per_m2": 7.91, "asymmetry": 0.33, "isotope": "17O", "quadrupole_coupling_size_MHz": 4.9, "highest_NQR_line_MHz": 1.44}, "O3": {"Vzz_1e21_V_per_m2": 8.02, "asymmetry": 0.32, "isotope": "17O", "quadrupole_coupling_size_MHz": 4.97, "highest_NQR_line_MHz": 1.46}, "O4": {"Vzz_1e21_V_per_m2": 10.0, "asymmetry": 0.19, "isotope": "17O", "quadrupole_coupling_size_MHz": 6.21, "highest_NQR_line_MHz": 1.85}, "O5": {"Vzz_1e21_V_per_m2": 8.21, "asymmetry": 0.05, "isotope": "17O", "quadrupole_coupling_size_MHz": 5.08, "highest_NQR_line_MHz": 1.52}, "O6": {"Vzz_1e21_V_per_m2": 12.8, "asymmetry": 0.6, "isotope": "17O", "quadrupole_coupling_size_MHz": 7.92, "highest_NQR_line_MHz": 2.24}, "O7": {"Vzz_1e21_V_per_m2": 12.3, "asymmetry": 0.62, "isotope": "17O", "quadrupole_coupling_size_MHz": 7.64, "highest_NQR_line_MHz": 2.16}, "O8": {"Vzz_1e21_V_per_m2": 12.4, "asymmetry": 0.62, "isotope": "17O", "quadrupole_coupling_size_MHz": 7.69, "highest_NQR_line_MHz": 2.16}, "O9": {"Vzz_1e21_V_per_m2": 13.0, "asymmetry": 0.57, "isotope": "17O", "quadrupole_coupling_size_MHz": 8.02, "highest_NQR_line_MHz": 2.28}, "O10": {"Vzz_1e21_V_per_m2": 7.97, "asymmetry": 0.14, "isotope": "17O", "quadrupole_coupling_size_MHz": 4.93, "highest_NQR_line_MHz": 1.47}, "O11": {"Vzz_1e21_V_per_m2": 8.09, "asymmetry": 0.38, "isotope": "17O", "quadrupole_coupling_size_MHz": 5.01, "highest_NQR_line_MHz": 1.46}, "O12": {"Vzz_1e21_V_per_m2": 7.88, "asymmetry": 0.37, "isotope": "17O", "quadrupole_coupling_size_MHz": 4.88, "highest_NQR_line_MHz": 1.43}, "O13": {"Vzz_1e21_V_per_m2": 8.26, "asymmetry": 0.39, "isotope": "17O", "quadrupole_coupling_size_MHz": 5.11, "highest_NQR_line_MHz": 1.49}, "O14": {"Vzz_1e21_V_per_m2": 12.7, "asymmetry": 0.6, "isotope": "17O", "quadrupole_coupling_size_MHz": 7.86, "highest_NQR_line_MHz": 2.22}, "O15": {"Vzz_1e21_V_per_m2": 8.21, "asymmetry": 0.22, "isotope": "17O", "quadrupole_coupling_size_MHz": 5.08, "highest_NQR_line_MHz": 1.51}, "O16": {"Vzz_1e21_V_per_m2": 9.51, "asymmetry": 0.46, "isotope": "17O", "quadrupole_coupling_size_MHz": 5.88, "highest_NQR_line_MHz": 1.7}, "O17": {"Vzz_1e21_V_per_m2": 8.17, "asymmetry": 0.38, "isotope": "17O", "quadrupole_coupling_size_MHz": 5.06, "highest_NQR_line_MHz": 1.48}, "O18": {"Vzz_1e21_V_per_m2": 7.8, "asymmetry": 0.11, "isotope": "17O", "quadrupole_coupling_size_MHz": 4.83, "highest_NQR_line_MHz": 1.44}}}, "ground_state": {"method": "r²SCAN", "program": "dft", "energy_above_hull_meV_per_atom": 34, "magnetic_order": "none"}, "notes_on_the_results": {"notes": ["Where the asymmetry is near 1, Vzz's sign and axis say little."]}, "run_times": {"this_property": ["r²SCAN single point with electric field gradients (29 atoms, 5×5×5 k-mesh): 33 s on 16 vCPUs (Intel Xeon)."]}}